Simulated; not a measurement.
{"formula": "Pb3O4", "space_group": "P4_2/mbc", "property": "surface energy and band edges", "of": {"face": "(2 1 0)", "terminations": ["Pb, with O at 0.65 Å, PbO (out of PbO2) at 0.82 Å, 2 O at 1.42 Å, Pb at 1.59 Å, Pb at 1.92 Å, Pb2O2 (out of Pb2O4) at 2.07 Å, Pb at 2.28 Å, 2 O at 2.78 Å, 2 O (out of PbO2) at 3.39 Å and O at 3.54 Å beneath it as cut", "Pb (out of PbO2), with Pb at 0.76 Å, 2 O (out of Pb2O4) at 1.21 Å, O (out of PbO2) at 2.56 Å, O at 3.04 Å, Pb at 3.15 Å, 2 Pb at 3.25 Å and O at 3.47 Å beneath it as cut"]}, "method": {"name": "r²SCAN on a slab", "program": "dft"}, "notes": ["The cut isn't flat, but goes round some atoms.", "The cut breaks 6.1 Pb–O (2.33 Å) bonds per nm², for the two new faces together.", "The slab's two sides differ, so its energy and stress are their means, and any pair of numbers is in the order of the terminations.", "The slab is bare and stoichiometric. A learned potential (PET-OMat) chose its cut and starting positions, from which r²SCAN relaxed it, with its middle held.", "The values leave out spin–orbit coupling.", "The remaining notes are on the crystal's structure and ground state.", "The gap in r²SCAN is typically 20 to 30% too narrow, by our tests."], "caution": "Some of these results are doubtful; see the notes after them.", "values": {"mean_surface_energy_J_per_m2": null, "ionisation_energy_eV": null, "electron_affinity_eV": null}, "structure": {"cell": {"a": 8.902, "c": 6.631}, "sites": [["Pb", "4d", 0, 0.5, 0.25], ["Pb", "8h", 0.1453, 0.1641, 0], ["O", "8g", 0.3289, 0.8289, 0.25], ["O", "8h", 0.0945, 0.6342, 0]], "relaxed_in": "r²SCAN", "starting_structure": "a measured one from the Crystallography Open Database", "slab": {"atoms": 84, "thickness_A": 11.9, "surface_cell": {"a": 6.63, "b": 19.9, "gamma": 90.0}}}, "ground_state": {"method": "r²SCAN", "program": "dft", "energy_above_hull_meV_per_atom": 0, "magnetic_order": "none"}, "notes_on_the_results": {"notes": ["More than 3.5 Å below the face, neighbouring atoms move 0.5 Å against each other as the slab relaxes, so it may no longer be a piece of this crystal. So its figures are unreliable, and none is given as a value."], "on_the_method": {"known_error": "None applies, since it gives no value."}}, "run_times": {"this_property": ["The learned potential PET-OMat, first guess at the structure, which DFT may not use (28 atoms): 16 s on 4 vCPUs (AMD EPYC).", "The learned potential PET-OMat, screening and relaxations of candidate slabs, 3 runs (at most 128 atoms): from 1.7 min (1 face) to 12 min (12 faces) on 16 vCPUs, summing to 17 min.", "r²SCAN relaxation in a fixed cell, 5 runs (cell with vacuum): from 38 s (56 atoms, 6 k-points, 7 steps) to 57 s (84 atoms, 3 k-points, 6 steps) on 16 vCPUs (AMD EPYC), summing to 4.1 min.", "r²SCAN single point, 6 runs (cell with vacuum): from 23 s (56 atoms, 8 k-points) to 4.1 min (140 atoms, 8 k-points) on 16 vCPUs (AMD EPYC), summing to 8.7 min.", "r²SCAN single point, 5 runs: from 18 s (28 atoms, 36 k-points) to 56 s (56 atoms, 4 k-points, cell with vacuum) on 4 vCPUs (AMD EPYC), summing to 3.0 min.", "r²SCAN single point with band energies, 2 runs (84 atoms, cell with vacuum): 81 s (8 k-points, bands at 14 k-points) and 2.1 min (12 k-points, bands at 16 k-points) on 16 vCPUs (AMD EPYC).", "r²SCAN single point with band energies (28 atoms, 16 k-points, bands at 1 k-point): 17 s on 4 vCPUs (AMD EPYC).", "HSE06 single point (28 atoms, 16 k-points): 19 s on 16 vCPUs (AMD EPYC).", "HSE06 single point, 2 runs (56 atoms, cell with vacuum): 13 min (2 k-points) and 18 min (4 k-points) on 16 vCPUs (AMD EPYC).", "Together these used 18 vCPU-hours.", "These runs were for 3 cuts of its faces together."]}}